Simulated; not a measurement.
{"formula": "C2H6O6Zn", "space_group": "P2_1/c", "property": "Bader charges", "method": {"name": "r²SCAN+rVV10, with Bader's analysis of the density", "program": "our DFT code", "known_error": "In our tests on over 100 crystals, our DFT code's and VASP's mean charges of an element differed by 0.01 e in the median, and by about 0.3 e at most, in perchlorates, where our DFT code's match a calculation with all the electrons."}, "notes": ["Sites are numbered by element in the order of the structure's list, and are given only where an element's atoms differ by 0.05 e or more.", "A Bader charge is not an oxidation state: in a salt it's usually smaller, and in an alloy it also counts how the atoms share the space.", "Our own script averages the atoms' charges, and gives any maximum of the density on a bond between two like atoms of a non-metal or metalloid to those atoms.", "The remaining notes are on the crystal's structure and ground state.", "The gap in r²SCAN+rVV10 is typically 20 to 30% too narrow, by our tests."], "values": {"mean_charges_e": {"Zn": 1.45, "H": 0.46, "C": 1.69, "O": -1.27}, "charges_of_unlike_sites_e": {"H1": 0.65, "H2": 0.64, "H3": 0.12, "H4": 0.63, "H5": 0.64, "H6": 0.1}, "mean_basin_volumes_Å3": {"Zn": 8.8, "H": 3.0, "C": 6.2, "O": 16.2}}, "structure": {"cell": {"a": 8.564, "b": 6.955, "c": 9.286, "beta": 98.19}, "sites": [["Zn", "2a", 0, 0, 0], ["Zn", "2d", 0.5, 0, 0.5], ["H", "4e", 0.0356, 0.1543, 0.2719], ["H", "4e", 0.2044, 0.1027, 0.2316], ["H", "4e", 0.172, 0.0408, 0.6197], ["H", "4e", 0.2589, 0.6181, 0.4469], ["H", "4e", 0.2884, 0.1026, 0.9809], ["H", "4e", 0.4061, 0.7394, 0.7426], ["C", "4e", 0.1717, 0.6026, 0.07], ["C", "4e", 0.4771, 0.2043, 0.2135], ["O", "4e", 0.0615, 0.7152, 0.0886], ["O", "4e", 0.0949, 0.1296, 0.1901], ["O", "4e", 0.2173, 0.0122, 0.9225], ["O", "4e", 0.2827, 0.645, -0.0011], ["O", "4e", 0.4088, 0.406, 0.7914], ["O", "4e", 0.4181, 0.2449, 0.5871]], "relaxed_in": "r²SCAN+rVV10", "starting_structure": "a measured one from the Crystallography Open Database"}, "ground_state": {"method": "r²SCAN+rVV10", "program": "our DFT code", "energy_above_hull_meV_per_atom": 83, "magnetic_order": "none"}, "run_times": {"this_property": ["Our DFT code, r²SCAN+rVV10 single point with Bader charges (60 atoms, 72 k-points): 27 s on 16 vCPUs (AMD EPYC)."]}}